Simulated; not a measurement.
{"material": "amorphous DyInO₃ on Si", "family": "amorphous insulators on silicon, germanium and other cubic channels", "design": {"channel": "Si", "host": "In", "guest": "Dy", "share": 0.5, "nitrogen": 0}, "what": "one periodic stack of amorphous DyInO₃ and Si(001), with two interfaces", "formula": "Dy23In23O85Si88", "method": "A stack is periodic, with two abrupt interfaces on Si(001), and has no native oxide, interlayer, hydrogen or fixed charge. The insulator has just enough extra anions to take the electrons of the faces' cut bonds. The insulator was melted and quenched between the faces by the learned potential PET-MAD, with every mass set to 25 u, under restraints that keep the channel whole, its back bonds free of anions, the anions apart and the film unpolarised. Then r²SCAN relaxed it for up to about eight steps at one k-point, with the channel's inner planes held, and lined up the two sides by the potentials at their atoms. The insulator's edges are medians over 6 cells of the glass alone, which PET-MAD quenched and r²SCAN relaxed. They are from PBE0 with 1/ε∞ of exact exchange, in one snapshot of PET-MAD's zero-point and 300 K vibrations. The channel's edges are HSE06's at r²SCAN's lattice, with the valence edge raised as spin–orbit coupling raises r²SCAN's. The code is our DFT code, but for the channel's lattice and spin–orbit shift and the glass's ε∞, which are VASP's.", "check_against_measurements": {"summary": "This method failed its check, against internal photoemission from one group on 12 channels and photoemission from seven groups on silicon. Between channels, a change in the insulator's conduction edge over the channel's valence edge was 0.68 eV off (root mean square), where 0.5 was allowed and predicting no change gives 0.70. A change of insulator was 0.69 eV off for electrons, against 0.64, and 0.87 for holes, against 0.92. Without silica, both were about twice as far off as predicting no change. Against internal photoemission, the conduction edges of insulators other than silica lay 0.5 eV too low on silicon, on average, and 0.5 eV too high on germanium. Barriers for holes were 0.7 eV too high on average, and Al₂O₃'s and HfO₂'s on silicon 0.9 to 2.3 eV too high. Nine of the alloy channels weren't compared, SiGe among them. The channel's gap, which the barrier for electrons subtracts, is unchecked, as are the density, the permittivity and the bonds.", "properties": {}}, "known_limit": "Where our DFT code holds a lanthanide's 4f shell in the core, it uses pslibrary's PAW files with an added f projector. That projector was set by agreement with VASP, so a repeat in VASP isn't wholly independent.", "caveats": ["The potential feels no long-range field, and it sets where the ions near the interface end up, and so the interface's dipole. Melting eight pairs again in r²SCAN moved their mean barriers by up to 0.7 eV, and the standard errors leave that out.", "A stack has a gap if r²SCAN gives it over 0.3 eV at its one k-point. The others are averaged in, and the mean is unsound if they are the majority.", "The learned potential treated Dy as Y. DFT has Dy with its 4f shell in the core, so the edges leave out any 4f levels.", "By our own rule, a cell is partly crystallised if its cations' strongest Bragg peak is over half a perfect crystal's. Glassy ones have 0.15 to 0.4 of it, and some lie between.", "The hybrid's gaps of these glasses can miss those of real films by about 2 eV either way. Silica's is 9.9 eV against a measured 8.9 (Afanas'ev and Stesmans, 2000)."], "against_photoemission": "This very pair wasn't compared. This design may miss by another amount.", "this_stack": {"electron_barrier_ev": -0.157, "hole_barrier_ev": 2.876, "r2scan_gap_at_one_k_point_ev": 0.418}, "mean_of_all_stacks": {"electron_barrier_ev": -0.153, "hole_barrier_ev": 2.871, "percent_with_a_gap": 60.0}, "partly_crystallised": false, "strongest_bragg_peak_of_the_cations": 0.376, "mean_atom_of_the_channel_faces": {"bonds_to_insulator_anions": 2.062, "bonds_to_insulator_cations": 0.0, "bonds_along_the_face": 0.0, "share_with_under_four_bonds": 0.0}, "largest_force_left_ev_angstrom": 0.103, "quench_ps": 13.8, "structure_from_learned_potential": {"lattice_angstrom": [[10.88, 0.0, 0.0], [0.0, 10.88, 0.0], [0.0, 0.0, 31.09]], "sites_fractional": [["Si", 0.9869, 0.9782, 0.4373], ["Si", 0.2597, 0.28, 0.4445], ["Si", 0.9884, 0.4709, 0.4354], ["Si", 0.2701, 0.7678, 0.4424], ["Si", 0.4779, 0.9778, 0.443], ["Si", 0.7817, 0.2619, 0.4418], ["Si", 0.4851, 0.4735, 0.444], ["Si", 0.7838, 0.7617, 0.4388], ["Si", 0.1314, 0.3721, 0.3923], ["Si", 0.3686, 0.1244, 0.4003], ["Si", 0.1298, 0.8708, 0.3947], ["Si", 0.377, 0.6197, 0.3994], ["Si", 0.6283, 0.3675, 0.399], ["Si", 0.8757, 0.1191, 0.3946], ["Si", 0.6269, 0.8728, 0.3992], ["Si", 0.8816, 0.6208, 0.393], ["Si", 0.0012, 0.2457, 0.3504], ["Si", 0.2503, 0.0029, 0.3517], ["Si", 0.0039, 0.7488, 0.3498], ["Si", 0.2527, 0.5038, 0.3508], ["Si", 0.4983, 0.2468, 0.3536], ["Si", 0.7463, 0.9978, 0.3515], ["Si", 0.5019, 0.747, 0.3533], ["Si", 0.7462, 0.4974, 0.3517], ["Si", 0.125, 0.125, 0.3062], ["Si", 0.375, 0.375, 0.3062], ["Si", 0.125, 0.625, 0.3062], ["Si", 0.375, 0.875, 0.3062], ["Si", 0.625, 0.125, 0.3062], ["Si", 0.875, 0.375, 0.3062], ["Si", 0.625, 0.625, 0.3062], ["Si", 0.875, 0.875, 0.3062], ["Si", 0.0, 0.0, 0.2625], ["Si", 0.25, 0.25, 0.2625], ["Si", 0.0, 0.5, 0.2625], ["Si", 0.25, 0.75, 0.2625], ["Si", 0.5, 0.0, 0.2625], ["Si", 0.75, 0.25, 0.2625], ["Si", 0.5, 0.5, 0.2625], ["Si", 0.75, 0.75, 0.2625], ["Si", 0.125, 0.375, 0.2187], ["Si", 0.375, 0.125, 0.2187], ["Si", 0.125, 0.875, 0.2187], ["Si", 0.375, 0.625, 0.2187], ["Si", 0.625, 0.375, 0.2187], ["Si", 0.875, 0.125, 0.2187], ["Si", 0.625, 0.875, 0.2187], ["Si", 0.875, 0.625, 0.2187], ["Si", 0.0, 0.25, 0.175], ["Si", 0.25, 0.0, 0.175], ["Si", 0.0, 0.75, 0.175], ["Si", 0.25, 0.5, 0.175], ["Si", 0.5, 0.25, 0.175], ["Si", 0.75, 0.0, 0.175], ["Si", 0.5, 0.75, 0.175], ["Si", 0.75, 0.5, 0.175], ["Si", 0.125, 0.125, 0.1312], ["Si", 0.375, 0.375, 0.1312], ["Si", 0.125, 0.625, 0.1312], ["Si", 0.375, 0.875, 0.1312], ["Si", 0.625, 0.125, 0.1312], ["Si", 0.875, 0.375, 0.1312], ["Si", 0.625, 0.625, 0.1312], ["Si", 0.875, 0.875, 0.1312], ["Si", 0.9941, 0.0077, 0.0866], ["Si", 0.2494, 0.2506, 0.0883], ["Si", 0.0004, 0.5005, 0.0854], ["Si", 0.2505, 0.7523, 0.0852], ["Si", 0.5022, 0.9982, 0.0861], ["Si", 0.7466, 0.2538, 0.0857], ["Si", 0.492, 0.5096, 0.0879], ["Si", 0.7529, 0.7474, 0.086], ["Si", 0.1265, 0.3715, 0.043], ["Si", 0.3768, 0.1325, 0.0438], ["Si", 0.1285, 0.8891, 0.0442], ["Si", 0.3746, 0.6294, 0.0383], ["Si", 0.6213, 0.392, 0.0455], ["Si", 0.8649, 0.1281, 0.0387], ["Si", 0.6143, 0.8589, 0.0436], ["Si", 0.8844, 0.6268, 0.0384], ["Si", 0.0186, 0.2367, 0.9968], ["Si", 0.234, 0.0326, 0.9987], ["Si", 0.9921, 0.7868, 0.9988], ["Si", 0.2607, 0.4798, 0.997], ["Si", 0.4836, 0.2807, 0.0032], ["Si", 0.7544, 0.9637, 0.0005], ["Si", 0.5078, 0.704, 0.9805], ["Si", 0.729, 0.5241, 0.9976], ["O", 0.7268, 0.5741, 0.6496], ["O", 0.1003, 0.8464, 0.7065], ["O", 0.0655, 0.9106, 0.8484], ["In", 0.8569, 0.9167, 0.5742], ["O", 0.8749, 0.0779, 0.6767], ["In", 0.4283, 0.7492, 0.8954], ["O", 0.4629, 0.7178, 0.6594], ["O", 0.4456, 0.609, 0.9432], ["In", 0.9003, 0.6225, 0.6177], ["O", 0.7797, 0.5796, 0.8158], ["In", 0.0868, 0.6566, 0.7244], ["O", 0.7496, 0.2066, 0.4878], ["O", 0.6169, 0.723, 0.8757], ["O", 0.4013, 0.9231, 0.7093], ["O", 0.2598, 0.5447, 0.7034], ["O", 0.2135, 0.7321, 0.4904], ["O", 0.3183, 0.205, 0.7081], ["In", 0.0587, 0.3079, 0.8883], ["O", 0.3793, 0.6363, 0.7998], ["In", 0.9673, 0.2064, 0.628], ["In", 0.5831, 0.641, 0.8089], ["In", 0.4117, 0.5081, 0.7455], ["Dy", 0.899, 0.8831, 0.6993], ["In", 0.6685, 0.5937, 0.5318], ["O", 0.2783, 0.3738, 0.7795], ["O", 0.1588, 0.1451, 0.8756], ["O", 0.2415, 0.6919, 0.8758], ["O", 0.7782, 0.26, 0.6211], ["Dy", 0.1366, 0.113, 0.534], ["Dy", 0.3905, 0.4321, 0.9071], ["O", 0.379, 0.3699, 0.4611], ["In", 0.7512, 0.8432, 0.9084], ["O", 0.0217, 0.8524, 0.5484], ["O", 0.8822, 0.3729, 0.4494], ["O", 0.1255, 0.2852, 0.652], ["In", 0.3246, 0.8004, 0.543], ["O", 0.9743, 0.3005, 0.9517], ["O", 0.5844, 0.6098, 0.7377], ["O", 0.8747, 0.7227, 0.7432], ["O", 0.9081, 0.9733, 0.7701], ["O", 0.7539, 0.4435, 0.9543], ["Dy", 0.1508, 0.3444, 0.7213], ["O", 0.7793, 0.9176, 0.8474], ["O", 0.4295, 0.2425, 0.882], ["O", 0.1847, 0.2709, 0.4892], ["O", 0.698, 0.9927, 0.952], ["O", 0.7728, 0.6863, 0.4844], ["In", 0.7784, 0.2605, 0.5498], ["Dy", 0.5919, 0.2918, 0.8339], ["O", 0.2359, 0.0235, 0.7906], ["O", 0.4959, 0.8335, 0.9531], ["O", 0.9355, 0.8188, 0.6315], ["O", 0.0097, 0.0515, 0.5915], ["O", 0.9696, 0.2397, 0.8273], ["In", 0.9057, 0.4239, 0.8064], ["O", 0.4801, 0.0774, 0.6278], ["O", 0.8795, 0.7007, 0.898], ["O", 0.0499, 0.5194, 0.4801], ["Dy", 0.628, 0.4112, 0.6164], ["O", 0.2832, 0.9998, 0.9506], ["O", 0.7609, 0.4539, 0.5612], ["In", 0.6176, 0.733, 0.6187], ["Dy", 0.2969, 0.2148, 0.8278], ["O", 0.0022, 0.4899, 0.8682], ["Dy", 0.1982, 0.5317, 0.8166], ["O", 0.5586, 0.2174, 0.9634], ["O", 0.7627, 0.7324, 0.5737], ["O", 0.4343, 0.3915, 0.6416], ["O", 0.2317, 0.3923, 0.8675], ["Dy", 0.7439, 0.5392, 0.8872], ["O", 0.8958, 0.8604, 0.4546], ["O", 0.6512, 0.6478, 0.9816], ["O", 0.8733, 0.876, 0.9854], ["Dy", 0.5862, 0.9843, 0.8199], ["In", 0.0753, 0.6339, 0.9104], ["Dy", 0.0864, 0.9956, 0.9126], ["In", 0.3888, 0.8994, 0.6391], ["O", 0.0081, 0.587, 0.5645], ["O", 0.4199, 0.9226, 0.8639], ["O", 0.4887, 0.8529, 0.5787], ["O", 0.0491, 0.0402, 0.4778], ["O", 0.071, 0.7813, 0.9537], ["O", 0.5232, 0.0363, 0.4868], ["In", 0.8243, 0.1102, 0.8505], ["Dy", 0.4868, 0.0712, 0.554], ["O", 0.6812, 0.8677, 0.6707], ["O", 0.3209, 0.2148, 0.5626], ["O", 0.5671, 0.2787, 0.5604], ["O", 0.9899, 0.2758, 0.5582], ["O", 0.4688, 0.1412, 0.7996], ["In", 0.053, 0.0703, 0.8006], ["Dy", 0.3199, 0.218, 0.6342], ["O", 0.2846, 0.9813, 0.5476], ["O", 0.5298, 0.5758, 0.5837], ["O", 0.3736, 0.3743, 0.9814], ["O", 0.5483, 0.4819, 0.8624], ["Dy", 0.2212, 0.0155, 0.7162], ["O", 0.5906, 0.8238, 0.7817], ["In", 0.1096, 0.8899, 0.6109], ["O", 0.1978, 0.5135, 0.9508], ["Dy", 0.7614, 0.2312, 0.9349], ["O", 0.2705, 0.4834, 0.5626], ["O", 0.7159, 0.1476, 0.798], ["O", 0.7679, 0.3329, 0.8731], ["Dy", 0.996, 0.7045, 0.5071], ["O", 0.0549, 0.4845, 0.7673], ["O", 0.1095, 0.7158, 0.7922], ["Dy", 0.831, 0.1739, 0.7393], ["In", 0.4887, 0.2132, 0.7368], ["In", 0.4115, 0.3749, 0.5374], ["O", 0.5342, 0.3756, 0.769], ["O", 0.7198, 0.0449, 0.5745], ["Dy", 0.6795, 0.0758, 0.6462], ["O", 0.3809, 0.864, 0.4562], ["O", 0.6466, 0.1687, 0.7068], ["O", 0.6387, 0.1131, 0.8807], ["O", 0.9101, 0.0968, 0.9096], ["Dy", 0.343, 0.5681, 0.6283], ["Dy", 0.2477, 0.837, 0.8202], ["Dy", 0.7886, 0.5538, 0.7186], ["O", 0.972, 0.5677, 0.6788], ["O", 0.5267, 0.5157, 0.4926], ["Dy", 0.4784, 0.0626, 0.9206], ["O", 0.8272, 0.3733, 0.7477], ["Dy", 0.9104, 0.7906, 0.8092], ["In", 0.0955, 0.4272, 0.5403], ["O", 0.2537, 0.7591, 0.6061], ["In", 0.5461, 0.7977, 0.7169], ["O", 0.0628, 0.171, 0.7416], ["O", 0.1126, 0.1211, 0.9835], ["O", 0.2294, 0.0127, 0.6441]]}, "structure_after_r2scan": {"lattice_angstrom": [[10.88, 0.0, 0.0], [0.0, 10.88, 0.0], [0.0, 0.0, 31.09]], "sites_fractional": [["Si", 0.9867, 0.978, 0.4374], ["Si", 0.2577, 0.2777, 0.4434], ["Si", 0.9883, 0.4727, 0.4348], ["Si", 0.2706, 0.7698, 0.4417], ["Si", 0.479, 0.9787, 0.4424], ["Si", 0.7801, 0.265, 0.441], ["Si", 0.4816, 0.4729, 0.4429], ["Si", 0.7835, 0.7608, 0.438], ["Si", 0.1303, 0.3723, 0.392], ["Si", 0.3685, 0.1237, 0.4001], ["Si", 0.1297, 0.8726, 0.3947], ["Si", 0.3751, 0.6201, 0.3991], ["Si", 0.6269, 0.3689, 0.3987], ["Si", 0.8751, 0.1198, 0.3952], ["Si", 0.6271, 0.8733, 0.3992], ["Si", 0.8818, 0.6218, 0.3924], ["Si", 0.0003, 0.2452, 0.3503], ["Si", 0.2509, 0.003, 0.3512], ["Si", 0.0044, 0.7499, 0.3496], ["Si", 0.252, 0.5031, 0.3503], ["Si", 0.4975, 0.247, 0.3532], ["Si", 0.7471, 0.998, 0.3513], ["Si", 0.5019, 0.7475, 0.3531], ["Si", 0.7464, 0.4974, 0.3514], ["Si", 0.125, 0.125, 0.3062], ["Si", 0.375, 0.375, 0.3062], ["Si", 0.125, 0.625, 0.3062], ["Si", 0.375, 0.875, 0.3062], ["Si", 0.625, 0.125, 0.3062], ["Si", 0.875, 0.375, 0.3062], ["Si", 0.625, 0.625, 0.3062], ["Si", 0.875, 0.875, 0.3062], ["Si", 0.0, 0.0, 0.2625], ["Si", 0.25, 0.25, 0.2625], ["Si", 0.0, 0.5, 0.2625], ["Si", 0.25, 0.75, 0.2625], ["Si", 0.5, 0.0, 0.2625], ["Si", 0.75, 0.25, 0.2625], ["Si", 0.5, 0.5, 0.2625], ["Si", 0.75, 0.75, 0.2625], ["Si", 0.125, 0.375, 0.2187], ["Si", 0.375, 0.125, 0.2187], ["Si", 0.125, 0.875, 0.2187], ["Si", 0.375, 0.625, 0.2187], ["Si", 0.625, 0.375, 0.2187], ["Si", 0.875, 0.125, 0.2187], ["Si", 0.625, 0.875, 0.2187], ["Si", 0.875, 0.625, 0.2187], ["Si", 0.0, 0.25, 0.175], ["Si", 0.25, 0.0, 0.175], ["Si", 0.0, 0.75, 0.175], ["Si", 0.25, 0.5, 0.175], ["Si", 0.5, 0.25, 0.175], ["Si", 0.75, 0.0, 0.175], ["Si", 0.5, 0.75, 0.175], ["Si", 0.75, 0.5, 0.175], ["Si", 0.125, 0.125, 0.1312], ["Si", 0.375, 0.375, 0.1312], ["Si", 0.125, 0.625, 0.1312], ["Si", 0.375, 0.875, 0.1312], ["Si", 0.625, 0.125, 0.1312], ["Si", 0.875, 0.375, 0.1312], ["Si", 0.625, 0.625, 0.1312], ["Si", 0.875, 0.875, 0.1312], ["Si", 0.9944, 0.0074, 0.0862], ["Si", 0.2487, 0.2503, 0.0878], ["Si", 0.0001, 0.5003, 0.0852], ["Si", 0.2496, 0.7519, 0.0847], ["Si", 0.503, 0.997, 0.086], ["Si", 0.7456, 0.2538, 0.0854], ["Si", 0.4909, 0.5094, 0.0875], ["Si", 0.7522, 0.748, 0.0861], ["Si", 0.123, 0.3691, 0.0422], ["Si", 0.3756, 0.1295, 0.0434], ["Si", 0.126, 0.8879, 0.0429], ["Si", 0.3706, 0.6265, 0.0372], ["Si", 0.6187, 0.39, 0.0448], ["Si", 0.862, 0.1261, 0.0378], ["Si", 0.6103, 0.8537, 0.0425], ["Si", 0.8813, 0.6253, 0.0381], ["Si", 0.0153, 0.2341, 0.9963], ["Si", 0.2313, 0.0324, 0.9977], ["Si", 0.9872, 0.7849, 0.9979], ["Si", 0.258, 0.4756, 0.9965], ["Si", 0.4805, 0.2784, 0.0024], ["Si", 0.7514, 0.9609, 0.0008], ["Si", 0.5065, 0.7059, 0.9821], ["Si", 0.7256, 0.5232, 0.9971], ["O", 0.7207, 0.5746, 0.6492], ["O", 0.0927, 0.8476, 0.6971], ["O", 0.0675, 0.9026, 0.849], ["In", 0.8555, 0.9165, 0.573], ["O", 0.872, 0.0769, 0.6775], ["In", 0.431, 0.7419, 0.8951], ["O", 0.4581, 0.7181, 0.6595], ["O", 0.4438, 0.6086, 0.9433], ["In", 0.8906, 0.6215, 0.6155], ["O", 0.7745, 0.5712, 0.8153], ["In", 0.0836, 0.6579, 0.7216], ["O", 0.7465, 0.2119, 0.4874], ["O", 0.6214, 0.7227, 0.8765], ["O", 0.3927, 0.9216, 0.7101], ["O", 0.256, 0.5432, 0.7017], ["O", 0.2118, 0.7353, 0.4898], ["O", 0.3145, 0.2035, 0.7084], ["In", 0.054, 0.3086, 0.8874], ["O", 0.3765, 0.6343, 0.7974], ["In", 0.9632, 0.2048, 0.6281], ["In", 0.5806, 0.6358, 0.8085], ["In", 0.4091, 0.5048, 0.7439], ["Dy", 0.8867, 0.8811, 0.6994], ["In", 0.6656, 0.5934, 0.5306], ["O", 0.2758, 0.3737, 0.7788], ["O", 0.1467, 0.1406, 0.8708], ["O", 0.2395, 0.6834, 0.8737], ["O", 0.7737, 0.2597, 0.6214], ["Dy", 0.1339, 0.1116, 0.5349], ["Dy", 0.3843, 0.4332, 0.9065], ["O", 0.3764, 0.3687, 0.4599], ["In", 0.7582, 0.8454, 0.9081], ["O", 0.0235, 0.8469, 0.5513], ["O", 0.8807, 0.3761, 0.4487], ["O", 0.1218, 0.2823, 0.6527], ["In", 0.3135, 0.8059, 0.5439], ["O", 0.9696, 0.2949, 0.9503], ["O", 0.5821, 0.607, 0.7368], ["O", 0.8733, 0.7207, 0.7437], ["O", 0.9142, 0.9697, 0.77], ["O", 0.7522, 0.4412, 0.9538], ["Dy", 0.1475, 0.3438, 0.7214], ["O", 0.7799, 0.9181, 0.8463], ["O", 0.4277, 0.2524, 0.8788], ["O", 0.1828, 0.2656, 0.4883], ["O", 0.6903, 0.9922, 0.9527], ["O", 0.7728, 0.6854, 0.4838], ["In", 0.7738, 0.2604, 0.5499], ["Dy", 0.5864, 0.2909, 0.8342], ["O", 0.2327, 0.019, 0.7899], ["O", 0.4903, 0.834, 0.9527], ["O", 0.9173, 0.8176, 0.6315], ["O", 0.007, 0.0481, 0.593], ["O", 0.9588, 0.2413, 0.8274], ["In", 0.9035, 0.4244, 0.8046], ["O", 0.4777, 0.0804, 0.6281], ["O", 0.8807, 0.6996, 0.8947], ["O", 0.0503, 0.5207, 0.4798], ["Dy", 0.6234, 0.411, 0.6163], ["O", 0.2796, 0.9995, 0.9491], ["O", 0.7565, 0.4549, 0.5616], ["In", 0.6106, 0.7331, 0.6179], ["Dy", 0.2956, 0.2154, 0.8274], ["O", 0.998, 0.4897, 0.8669], ["Dy", 0.1967, 0.5329, 0.8152], ["O", 0.5537, 0.2146, 0.962], ["O", 0.7534, 0.7329, 0.5725], ["O", 0.4304, 0.3929, 0.6428], ["O", 0.2252, 0.3902, 0.8661], ["Dy", 0.741, 0.5399, 0.8874], ["O", 0.8957, 0.8588, 0.4538], ["O", 0.6497, 0.6452, 0.979], ["O", 0.8665, 0.8709, 0.9818], ["Dy", 0.5815, 0.9817, 0.8211], ["In", 0.0753, 0.6307, 0.9098], ["Dy", 0.0823, 0.9925, 0.9126], ["In", 0.3854, 0.9025, 0.6395], ["O", 0.001, 0.5864, 0.5631], ["O", 0.4185, 0.9156, 0.8641], ["O", 0.4825, 0.8554, 0.5792], ["O", 0.0437, 0.0356, 0.4798], ["O", 0.0666, 0.7781, 0.9526], ["O", 0.5243, 0.0381, 0.4862], ["In", 0.8159, 0.1135, 0.852], ["Dy", 0.4824, 0.0734, 0.5529], ["O", 0.675, 0.869, 0.6718], ["O", 0.3188, 0.2178, 0.5628], ["O", 0.563, 0.2803, 0.5606], ["O", 0.9878, 0.2747, 0.5587], ["O", 0.4654, 0.1369, 0.7992], ["In", 0.0525, 0.0717, 0.8033], ["Dy", 0.3168, 0.2193, 0.6342], ["O", 0.2903, 0.9886, 0.5431], ["O", 0.5234, 0.5739, 0.5834], ["O", 0.371, 0.3717, 0.98], ["O", 0.5446, 0.487, 0.8607], ["Dy", 0.2139, 0.0186, 0.7162], ["O", 0.5854, 0.8196, 0.7823], ["In", 0.0983, 0.8851, 0.6189], ["O", 0.1957, 0.5081, 0.9496], ["Dy", 0.7559, 0.2299, 0.9371], ["O", 0.2652, 0.4838, 0.5634], ["O", 0.7119, 0.1455, 0.7979], ["O", 0.7583, 0.326, 0.875], ["Dy", 0.9966, 0.7073, 0.5061], ["O", 0.0528, 0.4858, 0.7663], ["O", 0.1129, 0.7202, 0.7876], ["Dy", 0.8298, 0.1725, 0.7402], ["In", 0.4867, 0.2079, 0.7368], ["In", 0.4079, 0.378, 0.5373], ["O", 0.5303, 0.3724, 0.7684], ["O", 0.7196, 0.0472, 0.5739], ["Dy", 0.6764, 0.0744, 0.6458], ["O", 0.3821, 0.8645, 0.4552], ["O", 0.6459, 0.1643, 0.7073], ["O", 0.6296, 0.1044, 0.8807], ["O", 0.9029, 0.0854, 0.9103], ["Dy", 0.3388, 0.5693, 0.6279], ["Dy", 0.2486, 0.8349, 0.8202], ["Dy", 0.7856, 0.5538, 0.7178], ["O", 0.9656, 0.5705, 0.6771], ["O", 0.5232, 0.5148, 0.492], ["Dy", 0.4852, 0.0393, 0.926], ["O", 0.8282, 0.3721, 0.7452], ["Dy", 0.9126, 0.7919, 0.8095], ["In", 0.0904, 0.4274, 0.5401], ["O", 0.248, 0.7628, 0.6069], ["In", 0.5386, 0.7954, 0.7175], ["O", 0.0621, 0.1724, 0.7436], ["O", 0.1115, 0.1215, 0.9815], ["O", 0.2275, 0.0176, 0.6435]]}, "definitions": "The barrier for holes is the channel's valence edge less the insulator's, and that for electrons is the insulator's conduction edge less the channel's. By our own rule, the glass's valence edge passes over one filled level for every 20 anions, which in oxides usually puts it 0.2 to 0.7 eV under the highest, and with nitrogen can put it further. Its conduction edge passes over up to as many empty levels that are spread over fewer than ten atoms.", "run_times": ["r²SCAN and HSE06 on the channel's crystal in our DFT code (8 atoms): 26 s on 16 vCPUs (Intel Xeon).", "melt, quench and vibrations of the glass with PET-MAD, 6 runs (105 atoms): 1,313 to 1,738 s each on 4 vCPUs (AMD EPYC, Intel Xeon).", "r²SCAN relaxation of the glass in our DFT code, 6 runs (105 atoms): 130 to 475 s each on 16 vCPUs (AMD EPYC, Intel Xeon).", "levels of the glass in our DFT code, once with HSE06 and twice with dielectric-dependent PBE0, 6 runs (105 atoms): 298 to 578 s each on 16 vCPUs (AMD EPYC, Intel Xeon).", "melt and quench of the insulator on the channel with PET-MAD, 10 runs (219 atoms): 497 to 1,605 s each on 16 vCPUs (AMD EPYC, Intel Xeon).", "r²SCAN relaxation of the stack in our DFT code, 10 runs (219 atoms): 129 to 416 s each on 16 vCPUs (AMD EPYC, Intel Xeon)."]}